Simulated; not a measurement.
{"formula": "BaVO3Cl", "space_group": "Pnma", "property": "refractive index and optical absorption", "method": {"name": "r²SCAN by independent particles, moved to HSE06's gap, without excitons, local fields, phonons or spin–orbit coupling", "program": "dft", "known_error": "In our tests on 54 crystals with direct gaps over 1.2 eV, it missed the refractive index measured below the gap by 3% on average, while Abbe numbers were about a quarter too high, and absorption near the edge was often only half the measured."}, "notes": ["The onsets share the error of HSE06's gap. In our tests on 25 oxides of early transition metals to which it gave 2 to 4 eV, HSE06 missed the measured gap, mostly an edge of absorption, by 0.4 eV on average, and was usually too wide.", "The remaining notes are on the crystal's structure and ground state.", "In our tests on thirteen oxides of pentavalent V, the gap in r²SCAN was from 13% narrower than the measured one to 30% wider, and more often wider."], "values": {"refractive_index_at_long_wavelengths": 1.99, "electronic_permittivity": 3.97, "refractive_index_at_589_nm": 2.05, "refractive_index_at_589_nm_by_polarisation": {"along a": 1.98, "along b": 2.12, "along c": 2.03}, "birefringence_at_long_wavelengths": 0.115, "birefringence_at_589_nm": 0.139, "abbe_number": 25, "onset_of_direct_absorption_at_1_per_μm_eV": 3.79, "onset_above_band_gap_eV": 0.16, "onset_of_direct_absorption_at_10_per_μm_eV": 4.64, "direct_absorption_at_589_nm_per_μm": 0, "efficiency_of_an_ideal_solar_cell_0.5_μm_thick_by_direct_absorption_percent": 0.3}, "structure": {"cell": {"a": 10.516, "b": 5.271, "c": 7.387}, "sites": [["Ba", "4c", 0.1958, 0.25, 0.0972], ["V", "4c", 0.0428, 0.25, 0.5485], ["O", "4c", 0.143, 0.25, 0.7142], ["O", "8d", 0.0932, 0.5073, 0.4058], ["Cl", "4c", 0.3956, 0.25, 0.4251]], "relaxed_in": "r²SCAN", "starting_structure": "a calculated one from the Materials Project"}, "ground_state": {"method": "r²SCAN", "program": "dft", "energy_above_hull_meV_per_atom": 0, "magnetic_order": "none"}, "notes_on_the_results": {"notes": ["Every transition is moved up by 1.11 eV, which makes the least direct gap 3.67 eV, as in HSE06. The band gap in HSE06 is 3.63 eV, and without phonons nothing is absorbed between the two.", "The transition across r²SCAN's least direct gap, at Γ, is weak: its Kane energy 2|p|²/m is 0.03 eV, as a mean over polarisations (0.00 along a, 0.08 along b and 0.00 along c). That is summed over the 2 transitions within about 0.03 eV of the lowest. The first transition at that point whose mean Kane energy is 1 eV or more lies 1.06 eV higher.", "Some polarisation reaches 1 per μm at 3.71 eV, and at 4.08 eV all of them do, a spread of 0.37 eV. By axis, it is first reached at 4.08 eV along a, 3.71 eV along b and 3.97 eV along c. In between, the strongest absorption falls back to 0.71 per μm, at 3.92 eV.", "Up to 11 eV, the mean ε₂, smoothed, has peaks of 2.4 at 4.8 eV, 3.6 at 6.2 eV, 4.1 at 8.0 eV and 6.2 at 9.8 eV."]}, "run_times": {"this_property": ["HSE06 single point with band energies (24 atoms, 45 k-points, bands at 8 k-points): 52 s on 16 vCPUs (AMD EPYC).", "r²SCAN single point with independent-particle optics, 2 runs (24 atoms, 54 k-points): 36 s (1 k-point for the optics, 81 empty bands) and 18 min (123 empty bands) on 4 vCPUs (AMD EPYC).", "Together these used 87 vCPU-minutes."]}}